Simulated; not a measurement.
{"formula": "Tl2Hg2RhO6", "space_group": "C2/m", "property": "relaxed structure and formation energy", "method": {"name": "r²SCAN", "program": "our DFT code", "known_error": "On oxides and halides in our tests, it missed measured formation enthalpies by 0.07 eV per atom and volumes by 1% on average. Its competing phases and elements may have used any of our builds. Put on one zero, their energies agreed within 0.13 meV per atom in nine of ten, but about one magnetic run in fifty ended in another state."}, "notes": ["A learned potential took the relaxation's first steps, and DFT finished it. No distortion of lower symmetry was looked for, except any that an order of spins or orbitals brings, so the crystal may be unstable against one.", "The values with spin–orbit coupling rest on a further run, with no atom moved. All the others leave it out. In our tests on six compounds, our DFT code and VASP differed by 0.01 eV per atom on average in the coupling's effect on the formation energy.", "The hull is built from a list of measured and predicted phases of these elements, in the same method. Most of those were relaxed by a learned potential and then loosely by DFT, which in a few left the potential's cell as it was.", "In our tests the cohesive energies of 22 transition metals missed by 0.4 eV per atom on average, and a compound carries its elements' errors in proportion.", "Without spin–orbit coupling, which lowers free atoms of Tl, Pb, Bi and Po, the cohesive energy is too high.", "The states at the Fermi level are averaged over about 0.1 eV.", "A label such as O1 counts that element's sites, in the structure's order.", "Our list of phases has no other structure of this formula, so none was compared."], "structure": {"cell": {"a": 5.876, "b": 10.2, "c": 5.963, "beta": 94.34}, "sites": [["Tl", "4g", 0, 0.3404, 0], ["Hg", "4h", 0, 0.1471, 0.5], ["Rh", "2a", 0, 0, 0], ["O", "4i", 0.2769, 0, 0.8232], ["O", "8j", 0.1408, 0.1466, 0.1912]], "relaxed_in": "r²SCAN", "before_relaxation": {"source": "a calculated one from the Alexandria database", "space_group": "C2/m", "cell": {"a": 5.996, "b": 10.344, "c": 6.133, "beta": 92.97}, "sites": [["Tl", "4g", 0, 0.3404, 0], ["Hg", "4h", 0, 0.1457, 0.5], ["Rh", "2a", 0, 0, 0], ["O", "4i", 0.2788, 0, 0.8284], ["O", "8j", 0.1354, 0.1459, 0.1864]]}}, "values": {"formation_energy_eV_per_atom": -0.64, "energy_above_hull_meV_per_atom": 67, "cohesive_energy_eV_per_atom": 3.15, "band_gap_eV": 0.0, "states_at_fermi_level_per_eV_per_atom": 0.19, "unenhanced_sommerfeld_coefficient_mJ_per_K2_per_mol_of_atoms": 0.45, "density_g_per_cm3": 9.4, "volume_Å3_per_atom": 16.2, "magnetic_order": "none", "formation_energy_with_spin_orbit_eV_per_atom": -0.621, "band_gap_with_spin_orbit_eV": 0.0, "states_at_fermi_level_with_spin_orbit_per_eV_per_atom": 0.2, "dimensions_of_bonding": 3, "is_polar": false, "nearest_neighbours_Å": {"Rh–O": 2.0, "Hg–O": 2.08, "Tl–O": 2.3}, "neighbours": {"Tl": "6 O (2 at 2.30, 2 at 2.40 and 2 at 2.48 Å) [TlO₆ octahedron, angles 69 to 103°]", "Hg": "4 O (2 at 2.08 and 2 at 2.85 Å, the nearest two 180° apart) [HgO₄, with angles of 69, 111, 117 and 180°; 2 more O at 3.42 Å]", "Rh": "6 O (2 at 2.00 and 4 at 2.02 Å) [RhO₆ octahedron, angles 84 to 96°]", "O1": "1 Rh at 2.00 Å, 2 Tl at 2.30 Å and 2 Hg at 2.85 Å", "O2": "1 Rh at 2.02 Å, 1 Hg at 2.08 Å (Rh–O–Hg 109°) and 2 Tl at 2.40 and 2.48 Å"}, "shortest_distances_of_other_pairs_Å": {"Hg–Hg": 3.0, "Tl–Tl": 3.26, "Hg–Rh": 3.34, "Tl–Rh": 3.36, "Tl–Hg": 3.57}, "lowest_mixture_of_other_formulas": [{"formula": "Tl3RhO6", "space_group": "R-3", "share_of_atoms": 0.455, "formation_energy_eV_per_atom": -0.858, "structure_is_from": "Alexandria"}, {"formula": "Tl2Rh2O7", "space_group": "Fd-3m", "share_of_atoms": 0.25, "formation_energy_eV_per_atom": -0.902, "structure_is_from": "Alexandria"}, {"formula": "HgO", "space_group": "Pnma", "share_of_atoms": 0.227, "formation_energy_eV_per_atom": -0.403, "structure_is_from": "the Materials Project"}, {"formula": "Hg", "share_of_atoms": 0.068}], "energy_above_that_mixture_meV_per_atom": 67}, "notes_on_the_results": {"notes": ["Through its 6 O, Tl shares edges with 3 Tl and 3 Rh, and corners with 8 Hg. Through its 4 O, Hg shares edges with 1 Hg and 2 Rh, and corners with 8 Tl. Through its 6 O, Rh shares edges with 6 Tl and 4 Hg.", "The formation energy is relative to hcp Tl, solid Hg, fcc Rh and O₂ molecules.", "No lower state came from starting with parallel spins."]}, "run_times": {"relaxation_and_ground_state": ["The learned potential PET-MAD, first guess at the structure, which DFT may not use (11 atoms): 17 s on 4 vCPUs (Intel Xeon).", "Our DFT code, r²SCAN single point, 4 runs (11 atoms): from 8 s (5×5×5 k-mesh, light settings) to 15 s (5×5×5 k-mesh, spin-polarised, light settings) on 4 vCPUs, summing to 44 s.", "Our DFT code, r²SCAN single point (11 atoms, 525 k-points): 14 s on 16 vCPUs (Intel Xeon).", "Our DFT code, r²SCAN relaxation (11 atoms, 240 k-points, 7 steps): 16 s on 16 vCPUs (Intel Xeon).", "Our DFT code, r²SCAN single point with band energies (11 atoms, 300 k-points, bands at 402 k-points): 23 s on 16 vCPUs (Intel Xeon).", "Our DFT code, r²SCAN single point with density of states (11 atoms, 5×5×5 k-mesh, 10×10×10 k-mesh for the density of states): 10 s on 16 vCPUs (Intel Xeon).", "Our DFT code, r²SCAN+SOC single point with density of states (11 atoms, 5×5×5 k-mesh, 10×10×10 k-mesh for the density of states): 33 s on 16 vCPUs (Intel Xeon).", "Together these used 30 vCPU-minutes."]}}